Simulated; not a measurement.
{"formula": "SiAsS", "space_group": "P-1", "property": "band gap", "method": {"name": "HSE06, without phonons or spin–orbit coupling, but for the values that name the coupling", "program": "dft", "known_error": "In our tests on 150 semiconductors to which it gave 1 to 4 eV, HSE06 missed the measured gap by 0.3 eV on average, and was up to about 1 eV too narrow in ionic ones."}, "notes": ["HSE06's band edges were sought on its k-mesh, at points where the ground state's bands lie at or near their edges, and where its own levels pointed to a narrower gap. So a place that symmetry doesn't fix is usually taken from those bands, and is only rough.", "Coordinates of k are in the reciprocal axes of the conventional cell."], "values": {"band_gap_eV": 1.94, "gap_type": "indirect", "valence_top_at": "zone-boundary point k = (0.5, 0, 0.5)", "conduction_bottom_at": "near k = (0.16, −0.02, 0.38)", "least_direct_gap_eV": 2.53, "least_direct_gap_at": "near k = (0.24, −0.02, 0.39)", "band_gap_with_spin_orbit_eV": 1.94}, "structure": {"cell": {"a": 4.395, "b": 5.847, "c": 6.075, "alpha": 66.33, "beta": 78.28, "gamma": 89.91}, "sites": [["Si", "2i", 0.0006, 0.2602, 0.4987], ["As", "2i", 0.4016, 0.0789, 0.3075], ["S", "2i", 0.1311, 0.3933, 0.7529]], "relaxed_in": "r²SCAN+rVV10", "starting_structure": "a calculated one from the Alexandria database"}, "ground_state": {"method": "r²SCAN+rVV10", "program": "dft", "energy_above_hull_meV_per_atom": 67, "band_gap_eV": 1.48, "magnetic_order": "none"}, "notes_on_the_results": {"notes": ["Spin–orbit coupling doesn't change the gap in r²SCAN on this structure, and so is taken not to change HSE06's."]}, "run_times": {"this_property": ["HSE06 single point with band energies (6 atoms, 112 k-points, bands at 5 k-points): 12 s on 16 vCPUs (AMD EPYC).", "r²SCAN single point, 2 runs (6 atoms): 6 s (80 k-points) and 15 s (300 k-points) on 4 vCPUs (Intel Xeon).", "r²SCAN single point with band energies (6 atoms, 80 k-points, bands at 246 k-points): 7 s on 16 vCPUs (AMD EPYC).", "r²SCAN single point with band energies, 2 runs (6 atoms, 80 k-points): 7 s (bands at 38 k-points) and 10 s (bands at 15 k-points) on 4 vCPUs.", "r²SCAN+SOC single point with band energies (6 atoms, 80 k-points, with a search for the band edges over many further k-points): 10 s on 16 vCPUs (AMD EPYC).", "Together these used 10 vCPU-minutes.", "Of these, the runs added for a study of the band edges with spin–orbit coupling (methods run: r²SCAN, r²SCAN+SOC) used 7.1 vCPU-minutes.", "A calculation may also rest on runs that weren't added for it."]}}